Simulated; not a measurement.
{"formula": "LiNbO3", "space_group": "R3m", "property": "spin–orbit splittings at the band edges", "method": {"name": "r²SCAN with spin–orbit coupling", "program": "dft", "known_error": "In our tests on 11 semiconductors with no atom heavier than tellurium, r²SCAN's split-off energies were typically 5% under the measured ones (in Carrier and Wei, arXiv:cond-mat/0403409), while its gaps are usually too narrow, and its spin splittings have had only one test against measurement (Sakano et al., arXiv:1205.3005)."}, "notes": ["The bands, and so the gap, were made self-consistent with spin–orbit coupling, with no atom moved.", "Coordinates of k are in the reciprocal axes of the conventional cell.", "The remaining notes are on the crystal's structure and ground state.", "In a wide-gap oxide of Ti, V, Nb, Ta, Mo or W, the gap in r²SCAN is typically 0 to 15% below the measured edge of absorption, by our tests."], "values": {"r²SCAN_gap_without_the_coupling_eV": 3.25, "r²SCAN_gap_with_the_coupling_eV": 3.22, "valence_top_at": "zone-boundary point k = (0, 0, 1.5)", "conduction_bottom_at": "near k = (0.17, 0, 0.12)", "valence_spin_splitting_meV": 0, "valence_spin_splitting_coefficient_α_eV_Å": "under 0.05", "conduction_spin_splitting_meV": 61}, "measured": ["Measured on LiNbO3 (R3c): band gap 4.19 eV (ultraviolet reflectivity).", "Measured on LiNbO3 (R3c): band gap 4.0 eV (approximate).", "Measured on LiNbO3 (R3c): optical gap 3.85 eV (optical absorption)."], "structure": {"cell": {"a": 5.523, "c": 7.054}, "sites": [["Li", "3a", 0, 0, 0], ["Nb", "3a", 0, 0, 0.3956], ["O", "9b", 0.1604, 0.8396, 0.184]], "relaxed_in": "r²SCAN", "starting_structure": "a calculated one from the Alexandria database"}, "ground_state": {"method": "r²SCAN", "program": "dft", "energy_above_hull_meV_per_atom": 102, "magnetic_order": "none"}, "notes_on_the_results": {"notes": ["Without the coupling, the valence edge at the zone-boundary point k = (0, 0, 1.5) has three levels within 283 meV. With it, the second pair of levels there lies 278 meV lower than the first, and the third 289 meV lower. The closest fit to one threefold level has a split-off energy of 17 meV. That doesn't count as a value, since unrelated levels can fit so small an energy by chance.", "Without the coupling, the conduction edge isn't a threefold level that lies clear of the other bands, so it gets no split-off energy.", "Spins at the valence edge: the band's two branches lie within 1 meV of each other. Near the zone-boundary point k = (0, 0, 1.5) they have no splitting that is linear in k, or one with a coefficient under 0.05 eV Å.", "Spins at the conduction edge: the band's two branches lie 61 meV apart. The edge is a valley away from the k-points at which time reversal makes them meet, so it has no linear coefficient. Of such points the band comes nearest to the edge at Γ, 98 meV higher, near which its branches part by 2αk, with α of 0.12 eV Å along [0 0 1] and next to nothing across it.", "The remaining notes are on the crystal's structure and ground state.", "The crystal lies 102 meV per atom above another structure of this formula, a measured one (COD 2101175) in space group R3c."]}, "run_times": {"this_property": ["r²SCAN+SOC single point with band energies (5 atoms, 128 k-points, with a search for the band edges over many further k-points): 29 s on 4 vCPUs (Intel Xeon)."]}}